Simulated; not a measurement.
{"formula": "Cr3Si", "space_group": "Pm-3n", "property": "barrier to an atom's migration", "of": {"atom": "Cr", "mechanism": "vacancy", "path": "the easiest"}, "method": {"name": "r²SCAN in a supercell, on paths from nudged elastic bands in the learned potential PET-OMat", "program": "The DFT code, with UPET 0.3.1 and ASE 3.30 for the paths", "known_error": "For vacancies in eight pure metals in our tests, plain r²SCAN missed measured barriers by 0.12 eV on average."}, "notes": ["Those differ slightly, which adds to the error of any difference between the runs, and can by itself fail a check.", "The barrier is the least energy, above the lowest form of one isolated vacancy, at which the hops that were found join into an endless path. The energy to make the vacancy, its binding to other defects, and zero-point motion are left out.", "The supercell has 64 atoms and repeats every 9.0 Å, with the crystal's lattice held. The vacancy is neutral, since the crystal is a metal.", "The potential's own figures and the size corrections come from structures that the learned potential PET-OMat relaxed and DFT didn't. The potential was trained on PBE.", "Only hops between Cr's own sites were tried, though in an alloy a path through another element's may be lower.", "Each energy has its own size correction, for the strain between the defect and its periodic copies, which the potential finds in a cell of 256 atoms.", "For such a defect a potential can be much farther from DFT than for a simple ion in a salt. PET-OMat takes no spins as input, and learned mostly from parallel ones.", "The search follows a limited number of forms and hops, and can miss a lower path.", "Fixed settings of the search for hops, unless a run says otherwise: BFGS relaxes the defect's forms to 0.015 eV/Å or for 150 steps, whichever comes first. Each hop is first relaxed halfway along, in up to 5 of the roomiest ways past the atoms in between. Only hops that may bear on a barrier, and a few more, get a band, by one of those ways. Another way gets one only if its middle lies below that band's top, so a lower way can be missed. A band starts with 5 to 9 images between its ends, and has springs of 1 eV/Å² and the improved tangent. FIRE moves it to 0.3 eV/Å or for 25 steps, and then, with its top image climbing and looser limits for the others, to 0.04 eV/Å or for 80 steps. A band that passes a resting place is split there. A top image that hasn't settled is then moved on its own, by BFGS. A hop is given up if its ends relax to other places, if over 0.12 eV/Å is left on its top image, or if an atom jumps over 2.2 Å between images. In a larger cell BFGS relaxes each form and saddle to 0.01 eV/Å or for 110 steps, with a saddle kept from moving along its band. Any band still running 120 minutes into the search is stopped, and so is any relaxation at 180 minutes.", "Fixed settings of DFT's correction of a hop: it takes up to 10 quasi-Newton steps, which start from the potential's force constants and move no atom over 0.2 Å. They end once the next is predicted to change the energy by under 0.02 eV, or 0.06 after the last that is allowed, and that change is added. A saddle whose first forces reach 0.15 eV/Å (rms) is also tested by a step off it, if any step is left.", "The remaining notes are on the crystal's structure and ground state.", "r²SCAN can give a metal moments that are too large, or that the real one lacks, and can choose the wrong order."], "caution": "The crystal's structure or ground state is in some doubt; see the notes after the results.", "structure": {"cell": {"a": 4.509}, "sites": [["Cr", "6c", 0.25, 0, 0.5], ["Si", "2a", 0, 0, 0]], "relaxed_in": "r²SCAN", "starting_structure": "a measured one from the Crystallography Open Database"}, "values": {"barrier_eV": 1.32, "path_crosses_the_crystal": "along ⟨100⟩, or along a like direction in a separate row", "hops_calculated_in_DFT": [{"between": "two Cr sites", "length_Å": 2.25, "direction": "along ⟨100⟩", "saddle_above_the_lowest_form_eV": 1.32}], "neighbours_of_the_moving_atom": {"at_the_limiting_saddle": "2 Si at 2.37 Å and 4 Cr at 2.55 to 2.65 Å", "nearest_other_atom_there": "Si at 3.09 Å", "nearest_Si_there_had_they_not_moved": "2.22 to 2.29 Å", "nearest_Si_when_it_is_on_its_lattice_site": "4 at 2.52 Å"}, "size_correction_in_the_barrier_eV": 0.01, "by_the_learned_potential_alone": {"barrier_eV": 1.26, "energies_along_the_limiting_hop_without_size_correction_eV": [0.0, 0.31, 0.95, 1.26, 0.91, 0.29, 0.0], "limiting_hop_bows_by_Å": 0.0}}, "ground_state": {"method": "r²SCAN", "program": "dft", "energy_above_hull_meV_per_atom": 0, "magnetic_order": "antiferromagnetic"}, "notes_on_the_results": {"notes": ["The supercell's net moment is 2.1 μB with the vacancy at rest, and 2.0 at the saddle, where the moving Cr has 2.5. Each was started from one pattern of spins, and other states of the spins or orbitals, which weren't searched, could shift the barrier. Hops that differ only in the spins of their two sites count as one, so another of them may be lower.", "On the potential's vacancy and saddle, r²SCAN found forces of 0.14 eV/Å (rms). Relaxing them in r²SCAN moved atoms by up to 0.04 Å. That took 1 step for the vacancy and 1 step for the saddle.", "Of 2 candidate hops, the potential has a finished band for each. With no correction for the cell's size, it has the limiting hop's top at 1.26 eV. The lowest hop that this calculation left to the potential is one of 2.76 Å along ⟨211⟩, with its top at 2.60 eV.", "Joining hops into one network in all three directions takes 2.84 eV, by a calculation that rests partly on structures which only the potential relaxed.", "In the supercell the potential has 1.26 eV for the saddle that limits its own easiest path, and on the same structures, with no atom moved, a second potential, MACE-MPA-0, has 1.44 eV.", "The remaining notes are on the crystal's structure and ground state.", "Learned potentials relaxed some other structures of this formula and put them higher, and DFT didn't calculate them, so one may still be lower.", "In its magnetic order, a distortion strains the crystal by up to 0.4%, which is averaged out in the structure that is given."]}, "run_times": {"this_property": ["The learned potential PET-OMat, relaxations and nudged elastic bands for a vacancy's hops, then single points of the smaller cell in MACE-MPA-0 (63 atoms, at least 2 paths, minima and saddles relaxed again with 255 atoms): 42 s on 16 vCPUs (AMD EPYC).", "The learned potential PET-OMat, finite-difference Hessian to precondition DFT's steps, 2 runs (63 atoms): 40 s each on 4 vCPUs (AMD EPYC).", "r²SCAN single point, 4 runs (63 atoms, 5×5×5 k-mesh, spin-polarised): 7.2 to 12 min each on 16 vCPUs (AMD EPYC), summing to 36 min.", "r²SCAN single point (63 atoms, 5×5×5 k-mesh, spin-polarised): 3.3 h on 16 vCPUs (AMD EPYC).", "Together these used 62 vCPU-hours."]}}